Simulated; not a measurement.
{"film": "amorphous InGaZnO₄ of low density (5.53 g/cm³)", "defect": "one H in an oxygen vacancy", "method": "Plane-wave PAW DFT in VASP 6.6.1, with the potentials In_d, Ga_d_GW, Zn, O and H, at 450 eV, in a periodic amorphous cell of about 72 metal atoms, made self-consistent at the one k-point (¼, ¼, ¼). Each run begins with a rough one in PBEsol, which in a charged cell gives a BRMIX warning, as it starts from neutral atoms. Every run is a single point at a structure that r²SCAN relaxed in our DFT code, in a cell that a learned potential had quenched. A defect's structure is a minimum from a search about one site. It needn't be the lowest there, nor its charge the stable one. The cell has one defect for about 100 O, and a uniform background cancels any charge. Its O are matched to the perfect film's by the least movement, which also names any vacant site, and a distance from the defect is from the nearest of that site and its H. r²SCAN and LAK are meta-GGAs, and HSE06 is a screened hybrid. A hyperfine coupling, as ESR or ENDOR sees it, is between the cell's one unpaired electron and a nucleus, with the atoms at rest, scalar relativity and no spin–orbit coupling. It has an isotropic (Fermi contact) part and a dipolar one, and its principal values include both. The core's polarisation is included for O, and left out for the metals. The nuclear g-factors are 5.586 for ¹H, −0.758 for ¹⁷O, 1.231 for ¹¹⁵In, 1.344 for ⁶⁹Ga and 0.350 for ⁶⁷Zn, from PySCF's table. An atom's spin is that within its own sphere, so the atoms' spins add up to less than one, and H's small sphere holds only about 37% of a neutral H atom's. The spread is the share of the atoms over which the spin lies, by the participation ratio of their spins' sizes. The pattern's standard deviation is that in field of all the ESR lines together, resolved splittings included, from the couplings of all the cell's In, Ga and H, taken as those isotopes, over all directions, at a g of 2 and in a much greater field. It isn't one line's width, and where one nucleus gives most of it, ESR may see separate lines. In, Ga and Zn count as bonded to O within 2.65, 2.35 and 2.5 Å, and to H within 2.45, 2.2 and 2.25, and H to O within 1.3.", "film's_making": "The film is modelled by 8 cubic, periodic and stoichiometric cells of 168 atoms, with no surface and no hydrogen of their own. A learned potential cooled each from a melt, at 10 K/ps from 1,900 to 700 K, in a swollen box that it then released, which left it less dense, with wider voids. r²SCAN relaxed the cells to zero pressure, though a cube keeps a shear stress of about 1 GPa, and aged them: it put a vacancy (neutral, and +2) or a proton at each O, or a hydride beside each metal atom, relaxed, undid that and relaxed again, and kept any form that was over 0.04 eV lower with no O–O or metal–metal bond. A wider search can still find lower ones. A sputtered or ALD film isn't made so, and its structure may differ.", "known_errors": "Such a form is almost never the stable one, and many sites have none. Of about 2,100, 99% lay over the mean of the two neighbouring charges in HSE06, and a neutral H atom by 1.7 to 3.2 eV. In eight small radicals in r²SCAN, each element's largest principal values were on average within 3% of those of PySCF with all electrons. In another, whose spin lies in a p orbital of O, r²SCAN's isotropic part there was 50% too large, and HSE06's 4%. At a Zn with spin in its d shell, the core's term that is left out can exceed the isotropic coupling. In six defects' cells in r²SCAN, four k-points moved the largest isotropic coupling by at most 3%, though in three the gap closed, so a larger cell, which wasn't tried, might not hold the electron so. LAK's and HSE06's values are at r²SCAN's structure, and would differ at their own. No second code has repeated a film.", "lab_check": "Against the largest principal values at ten nuclei, of interstitial Zn in ZnSe, H in CaF₂, muonium in MgO and the radicals ZnH, GaO and InO, HSE06's median miss was 5%, with eight within 30%, which passes our bars of 15% and three quarters. r²SCAN's was 5%, and LAK's 6%. But the only Ga and In among them, in GaO and InO, were 46 and 68% too small in HSE06, 30 and 44% in r²SCAN, and 10 and 12% in LAK. We found no measured coupling of a vacancy, or in a film.", "series": "Hyperfine couplings: single H atoms in oxygen vacancies in amorphous InGaZnO₄ of low density (5.53 g/cm³)", "cell": {"name": "cell 8, site 127, from a later search", "atoms_with_no_defect": "In24 Ga24 Zn24 O96", "side_Å": 13.19, "film's_density_g/cm³": 5.53}, "charge": "0", "hydrogen_is": "H on metal", "metals_about_the_vacant_site_in_the_perfect_film": "In4", "atoms_within_4_Å_of_the_defect_or_described_below,_by_their_numbers_in_this_cell,_xyz_in_Å": "the vacant site: -0.84 -0.02 -0.23; H 167: 0.00 0.00 0.00; In 19: 0.81 -1.08 -1.19; In 13: 0.02 1.79 0.99; O 120: -3.26 0.00 -0.13; In 8: -2.71 0.62 -1.99; In 23: -2.62 -0.50 1.77; O 91: -0.87 1.28 -2.66; O 147: -0.93 0.65 2.58; O 157: 0.96 2.57 -0.81; O 82: 2.59 -1.57 -0.01; O 83: -1.46 -2.29 1.73; O 126: -0.41 -2.01 -2.57; O 79: 2.35 -0.10 -2.24; O 108: 0.76 -3.25 -0.48; O 150: 1.47 -1.58 2.72; O 148: 1.67 1.99 2.32; Ga 32: -0.27 2.98 -2.13; In 7: 0.49 -3.21 1.68; Zn 68: 0.25 -0.42 3.69; O 163: -2.55 -3.36 -0.84; O 156: -3.10 -1.03 -3.18; O 164: -3.56 1.36 2.24; In 11: -4.17 2.08 0.40; Ga 40: 2.75 2.94 -0.99", "about_this_form": ["A wider search in r²SCAN has since found a lower form at this site and charge."], "electrons": "one more than O²⁻, OH⁻, H⁻ and H₂ need", "spin's_spread": {"r²SCAN": 0.026, "LAK": 0.027, "HSE06": 0.022}, "atom_with_the_most_spin_in_its_sphere": {"r²SCAN": "In 13", "LAK": "In 13", "HSE06": "In 13"}, "nuclei,_which_are_any_H_and_the_atoms_with_the_most_spin_or_contact_density": [{"nucleus": "¹H of atom 167", "neighbours_(and_how_many_O_each_metal_has)": "In at 1.80 Å (4 O), In at 2.04 Å (3 O); nearest O at 2.82 and 2.86 Å", "spin_in_s,_p_and_d": {"r²SCAN": "0.006 0.001 0.000", "LAK": "0.005 0.001 0.000", "HSE06": "0.005 0.001 0.000"}, "isotropic_coupling_MHz": {"r²SCAN": 24.9, "LAK": 20.9, "HSE06": 19.3}, "principal_values_MHz": {"r²SCAN": [20.6, 21.9, 32.3], "LAK": [16.6, 17.9, 28.1], "HSE06": [14.6, 15.9, 27.3]}}, {"nucleus": "¹¹⁵In of atom 13", "neighbours": "O at 2.13, 2.17 and 2.17 Å; H at 2.04 Å; nearest metal Ga at 3.35 Å", "from_the_defect_Å": 2.04, "in_the_perfect_film": "O at 2.11, 2.11, 2.13, 2.15 and 2.18 Å; nearest metal In at 3.06 Å", "moved_from_there_Å": 0.9, "spin_in_s,_p_and_d": {"r²SCAN": "0.196 0.073 0.007", "LAK": "0.205 0.075 0.003", "HSE06": "0.229 0.069 0.010"}, "isotropic_coupling_MHz": {"r²SCAN": 6377, "LAK": 6496, "HSE06": 6664}, "principal_values_MHz": {"r²SCAN": [6301, 6306, 6524], "LAK": [6411, 6422, 6657], "HSE06": [6584, 6594, 6815]}}, {"nucleus": "¹⁷O of atom 147", "neighbours_(and_how_many_O_each_metal_has)": "Zn at 1.95 Å (4 O), In at 2.17 Å (3 O), In at 2.19 Å (5 O), In at 2.25 Å (5 O)", "from_the_defect_Å": 2.82, "in_the_perfect_film": "Zn at 1.92 Å (4 O), In at 2.11 Å (5 O), In at 2.23 Å (5 O), In at 2.33 Å (6 O)", "moved_from_there_Å": 0.17, "spin_in_s,_p_and_d": {"r²SCAN": "0.010 0.092 0.000", "LAK": "0.010 0.094 0.000", "HSE06": "0.011 0.093 0.000"}, "isotropic_coupling_MHz": {"r²SCAN": -91, "LAK": -94, "HSE06": -96}, "principal_values_MHz": {"r²SCAN": [-73, -73, -127], "LAK": [-77, -77, -127], "HSE06": [-77, -77, -133]}}, {"nucleus": "¹⁷O of atom 157", "neighbours_(and_how_many_O_each_metal_has)": "Ga at 1.84 Å (4 O), Ga at 1.85 Å (4 O), In at 2.17 Å (3 O)", "from_the_defect_Å": 2.86, "in_the_perfect_film": "Ga at 1.84 Å (4 O), Ga at 1.88 Å (4 O), In at 2.18 Å (5 O)", "moved_from_there_Å": 0.17, "spin_in_s,_p_and_d": {"r²SCAN": "0.012 0.057 0.000", "LAK": "0.012 0.062 0.000", "HSE06": "0.013 0.057 0.000"}, "isotropic_coupling_MHz": {"r²SCAN": -109, "LAK": -110, "HSE06": -112}, "principal_values_MHz": {"r²SCAN": [-98, -98, -132], "LAK": [-99, -99, -132], "HSE06": [-100, -101, -135]}}, {"nucleus": "¹¹⁵In of atom 19", "neighbours": "O at 2.06, 2.11, 2.19 and 2.28 Å; H at 1.80 Å; nearest metal Ga at 3.23 Å", "from_the_defect_Å": 1.8, "in_the_perfect_film": "O at 2.04, 2.11, 2.16, 2.21 and 2.21 Å; nearest metal In at 3.06 Å", "moved_from_there_Å": 0.17, "spin_in_s,_p_and_d": {"r²SCAN": "0.010 0.011 0.001", "LAK": "0.010 0.011 0.001", "HSE06": "0.013 0.011 0.002"}, "isotropic_coupling_MHz": {"r²SCAN": 317, "LAK": 280, "HSE06": 350}, "principal_values_MHz": {"r²SCAN": [304, 305, 340], "LAK": [268, 269, 302], "HSE06": [337, 338, 375]}}, {"nucleus": "⁶⁹Ga of atom 40", "neighbours": "O at 1.81, 1.84, 1.87 and 1.90 Å; nearest metal Zn at 3.18 Å", "from_the_defect_Å": 4.14, "in_the_perfect_film": "O at 1.79, 1.84, 1.90 and 1.90 Å; nearest metal Ga at 3.15 Å", "moved_from_there_Å": 0.08, "spin_in_s,_p_and_d": {"r²SCAN": "0.004 0.004 0.001", "LAK": "0.004 0.004 0.001", "HSE06": "0.004 0.005 0.001"}, "isotropic_coupling_MHz": {"r²SCAN": 86.2, "LAK": 78.4, "HSE06": 75.8}, "principal_values_MHz": {"r²SCAN": [82.5, 82.6, 93.5], "LAK": [74.5, 74.6, 86.1], "HSE06": [72.0, 72.3, 83.2]}}, {"nucleus": "⁶⁷Zn of atom 68", "neighbours": "O at 1.94, 1.95, 2.02 and 2.06 Å; nearest metal Ga at 3.03 Å", "from_the_defect_Å": 3.72, "in_the_perfect_film": "O at 1.92, 1.94, 1.97 and 2.03 Å; nearest metal Zn at 2.98 Å", "moved_from_there_Å": 0.13, "spin_in_s,_p_and_d": {"r²SCAN": "0.003 0.003 0.002", "LAK": "0.003 0.003 0.002", "HSE06": "0.003 0.003 0.002"}, "isotropic_coupling_MHz": {"r²SCAN": 13.0, "LAK": 12.0, "HSE06": 11.3}, "principal_values_MHz": {"r²SCAN": [12.0, 12.3, 14.7], "LAK": [11.1, 11.3, 13.7], "HSE06": [10.4, 10.7, 12.9]}}], "ESR_pattern's_standard_deviation_mT": {"whole": {"r²SCAN": 655.3, "LAK": 667.3, "HSE06": 684.9}, "without_the_nucleus_that_adds_most": {"r²SCAN": 32.9, "LAK": 29.1, "HSE06": 36.2}}, "run_times": ["r²SCAN single point with spin, and hyperfine couplings, in VASP (168 atoms): 2,111 s on 16 vCPUs (AMD EPYC).", "LAK single point with spin, and hyperfine couplings, in VASP (168 atoms): 3,086 s on 16 vCPUs (AMD EPYC).", "HSE06 single point with spin, and hyperfine couplings, in VASP (168 atoms): 4,134 s on 32 vCPUs (AMD EPYC)."]}